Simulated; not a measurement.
{"material": "amorphous SiO₂/largely crystalline HfO₂ with an oxide layer of 75% Al and 25% Pb", "family": "dipole layers between amorphous silica and largely crystalline hafnia", "design": {"dopant": "Pb", "codopant": "Al", "share": 75}, "added_cations_1e14_per_cm2": {"Al": 5.44, "Pb": 1.81}, "method": "Learned potentials made this structure. NEP89 quenched the two films, and PET-MAD relaxed them, and then, with every mass set to 25 u, melted the middle of the stack at 5000 K, held it at 3200 K for 4.5 ps, cooled it to 1400 K in 9 ps and then to 100 K, and relaxed it. r²SCAN at 500 eV (PAW, Γ point, dipole correction) then relaxed it for up to 12 steps, towards 0.12 eV/Å. Atoms tagged 0 stayed where the potentials put them, and those tagged 2 moved as one body. The undoped stacks' and crystalline oxides' values were calculated beforehand in the DFT code, with the same PAW files. A threshold shift is the vacuum step of a blank, which is the same stack with a layer of HfO₂, less this stack's.", "check_against_measurements": "This method missed its check: for six elements, differences between mean shifts were 0.32 V off, where 0.25 was allowed and predicting no change gives 0.44. That supports a large change's direction, and not its size. The other quantities are unchecked. Measured with Al alone, in other stacks: +40 mV for each 10¹⁴/cm² (Suarez-Segovia et al., IEEE Electron Device Letters), and +0.12 V for 0.56 nm of its oxide (Zheng et al., IEEE Transactions on Electron Devices, 2022). No measured shift was compared for Pb.", "limits": "There is no silicon channel, gate metal or fixed charge, and the layer was put at the interface by hand. The potentials have no explicit long-range electrostatics. PET-MAD's energies favour large dipoles more than r²SCAN's do, so it probably exaggerates differences between layers. The slab's free faces can set its gap. The melt's height is fixed by an assumed volume for each oxide, which the added thickness mostly repeats.", "note": "This is one small glass. Its step scatters from glass to glass by 0.6 to 1.2 V, depending on the layer, so only the mean of many is a prediction. A state's shares are as the DFT code divides it among the atoms, and another division would give other shares.", "zero_of_the_shifts": "The blank only adds HfO₂ to HfO₂, which should shift nothing, yet its vacuum step lies 0.26 ± 0.05 V from that of the stack with no layer, for an unknown cause. So the zero of these shifts is unsure by about that much, and those from the blank were mostly more negative than the measured ones. This layer's mean shift is negative from the blank and positive from the stack with no layer, so the calculation doesn't show which way it moves a threshold.", "threshold_shift_of_all_cells_V": {"mean": -0.208, "standard_error": 0.081, "cells": 128, "mean_from_the_stack_with_no_layer": 0.057}, "r2SCAN": {"vacuum_step_hafnia_less_silica_eV": -1.749, "slab_gap_eV": 4.036, "highest_filled_state_shares": {"Si": 0.02, "O": 0.75, "Hf": 0.02, "Al": 0.01, "Pb": 0.2}, "lowest_empty_state_shares": {"Si": 0.0, "O": 0.4, "Hf": 0.6, "Al": 0.0, "Pb": 0.0}, "threshold_shift_V": 0.508, "largest_force_left_eV_per_angstrom": 0.077, "dopants": {"Al": {"effective_coordination_number": 4.33, "oxygen_bond_angstrom": 1.822, "share_of_its_oxygens_on_Si": 0.24, "share_of_its_oxygens_on_Hf": 0.71}, "Pb": {"effective_coordination_number": 3.3, "oxygen_bond_angstrom": 2.375, "share_of_its_oxygens_on_Si": 0.4, "share_of_its_oxygens_on_Hf": 0.4}}, "Si_O_Si_bridges": 43, "oxygens_on_one_Si": 10, "O_O_bonds": 0}, "structure_from_the_learned_potentials": {"cell_angstrom": [10.5, 10.5, 29.0], "elements": "Si Si O O O O Si Si O Si Si Si O O Si O O O O O Si Si Si O Si Si O O Si Si O Si O O O O O Si Si O O O O O O O O O O O Si O Si O O O Si O O O Si O O O O O O O O Si Si O O O O O Hf Hf Hf O O O Hf O O O O O Hf O Hf O Hf O O O O Hf O O Hf O Hf Hf Hf O O Hf Hf O Hf O O O O O Hf O O O O O Hf Hf Hf O Hf O Hf O O O O O O Hf O O O O O Hf O Hf Al O Al Pb Al O O O O O O Pb Al O Al Al O O O", "tags": "1110111010001000001010101001111100010000111001100100101001011110011001011121111112121222212121211222122211121122221211122121211222111122222211211111111111111111111", "positions_angstrom": [[1.525, 1.553, 11.415], [7.995, 1.171, 9.336], [1.824, 5.62, 9.642], [2.651, 1.291, 7.359], [3.483, 7.778, 13.731], [8.977, 9.468, 12.256], [3.119, 7.606, 12.175], [8.625, 1.405, 6.25], [6.531, 8.997, 12.977], [2.862, 2.906, 7.29], [1.826, 6.92, 8.643], [10.411, 3.842, 6.2], [1.652, 6.883, 12.151], [6.499, 3.457, 7.523], [7.624, 4.631, 7.567], [4.256, 3.054, 6.368], [7.015, 5.874, 6.744], [8.949, 10.359, 5.827], [4.209, 6.744, 11.318], [7.37, 8.236, 5.702], [9.208, 0.597, 12.13], [3.783, 0.12, 7.397], [2.357, 4.132, 10.06], [3.461, 9.398, 6.366], [7.754, 8.401, 12.059], [7.291, 8.768, 8.908], [8.755, 1.414, 7.893], [8.08, 6.913, 12.613], [8.486, 5.365, 12.894], [7.196, 4.079, 10.327], [7.779, 4.85, 14.345], [4.685, 5.209, 11.495], [2.096, 7.242, 5.497], [6.136, 8.044, 8.018], [7.091, 1.838, 5.764], [5.414, 5.025, 12.869], [9.135, 4.276, 7.113], [0.604, 6.722, 5.984], [6.324, 7.329, 6.554], [3.176, 3.6, 8.748], [0.496, 7.125, 14.506], [3.498, 0.688, 17.898], [7.187, 2.48, 9.924], [7.843, 4.937, 9.131], [9.776, 2.42, 5.618], [7.428, 8.202, 10.442], [1.624, 8.363, 9.366], [1.421, 3.504, 6.783], [3.222, 7.095, 7.82], [7.974, 4.361, 11.714], [3.409, 7.758, 6.341], [8.639, 8.682, 7.949], [5.962, 9.599, 14.419], [4.869, 7.239, 5.833], [3.134, 9.041, 11.379], [10.0, 7.893, 5.719], [8.78, 8.806, 6.3], [1.744, 0.42, 10.25], [7.026, 10.352, 9.156], [5.686, 4.639, 10.359], [0.983, 6.017, 13.37], [5.502, 8.459, 15.475], [2.099, 5.022, 13.976], [5.224, 0.85, 7.172], [3.758, 9.966, 8.858], [10.105, 5.276, 12.879], [3.38, 4.264, 11.302], [0.204, 5.249, 5.363], [0.657, 6.54, 7.601], [2.574, 9.569, 9.946], [5.748, 2.313, 6.651], [9.03, 0.88, 10.528], [6.33, 9.576, 19.862], [9.005, 9.199, 19.26], [8.008, 2.504, 23.631], [6.304, 2.509, 19.94], [3.739, 7.575, 15.687], [5.182, 4.325, 19.524], [5.048, 7.742, 19.424], [0.956, 7.459, 17.974], [2.734, 2.996, 16.186], [2.758, 6.008, 23.625], [10.185, 0.697, 19.422], [10.45, 2.507, 23.574], [1.043, 2.4, 19.894], [8.01, 6.002, 23.626], [2.751, 9.508, 23.629], [10.403, 7.759, 21.617], [9.154, 7.756, 23.204], [2.768, 1.592, 12.458], [6.567, 9.504, 22.104], [2.366, 5.987, 16.532], [9.155, 0.753, 23.206], [1.114, 6.027, 20.022], [7.681, 4.25, 21.814], [7.881, 2.73, 16.031], [1.012, 0.708, 17.893], [3.902, 0.755, 23.204], [5.154, 0.754, 21.619], [7.683, 0.751, 21.818], [0.168, 6.363, 16.233], [5.154, 7.753, 21.617], [3.902, 7.756, 23.201], [3.904, 4.256, 23.206], [2.245, 2.397, 18.022], [8.741, 0.727, 17.933], [3.831, 7.902, 17.822], [1.318, 6.008, 22.098], [7.387, 9.675, 18.118], [6.302, 6.071, 20.004], [6.568, 6.002, 22.103], [7.682, 7.755, 21.816], [5.154, 4.254, 21.621], [10.405, 0.755, 21.618], [1.04, 9.46, 19.884], [10.45, 6.008, 23.571], [10.251, 7.66, 19.6], [6.223, 0.836, 17.97], [3.814, 5.817, 19.224], [2.432, 7.759, 21.81], [2.433, 0.758, 21.812], [3.854, 2.769, 19.232], [6.567, 2.501, 22.104], [7.69, 2.49, 18.211], [1.315, 9.508, 22.099], [9.026, 2.434, 19.795], [4.86, 0.824, 19.448], [10.446, 9.508, 23.573], [1.318, 2.507, 22.101], [2.756, 2.508, 23.63], [7.049, 0.021, 15.226], [9.036, 6.042, 19.373], [6.629, 4.452, 18.088], [6.722, 7.689, 18.097], [5.192, 9.504, 23.572], [9.155, 4.252, 23.201], [5.198, 2.504, 23.578], [5.2, 6.008, 23.577], [8.003, 9.504, 23.637], [2.432, 4.257, 21.814], [4.702, 0.068, 13.968], [10.256, 4.151, 19.475], [10.404, 4.253, 21.616], [2.436, 9.484, 18.148], [7.358, 1.695, 14.673], [9.185, 3.846, 17.799], [2.196, 5.95, 18.449], [5.044, 1.584, 12.277], [2.933, 4.595, 15.456], [10.422, 4.589, 15.604], [5.918, 2.659, 14.192], [8.254, 1.389, 13.159], [4.636, 5.179, 15.432], [0.26, 1.081, 12.353], [3.829, 9.49, 19.721], [2.598, 0.675, 14.71], [8.742, 4.33, 16.02], [1.385, 4.329, 18.242], [7.574, 6.052, 18.267], [5.895, 4.435, 14.389], [1.315, 2.982, 10.599], [8.616, 6.117, 16.729], [2.51, 9.117, 16.1]]}, "structure_after_r2SCAN": {"cell_angstrom": [10.5, 10.5, 29.0], "elements": "Si Si O O O O Si Si O Si Si Si O O Si O O O O O Si Si Si O Si Si O O Si Si O Si O O O O O Si Si O O O O O O O O O O O Si O Si O O O Si O O O Si O O O O O O O O Si Si O O O O O Hf Hf Hf O O O Hf O O O O O Hf O Hf O Hf O O O O Hf O O Hf O Hf Hf Hf O O Hf Hf O Hf O O O O O Hf O O O O O Hf Hf Hf O Hf O Hf O O O O O O Hf O O O O O Hf O Hf Al O Al Pb Al O O O O O O Pb Al O Al Al O O O", "tags": "1110111010001000001010101001111100010000111001100100101001011110011001011121111112121222212121211222122211121122221211122121211222111122222211211111111111111111111", "positions_angstrom": [[1.568, 1.549, 11.356], [8.039, 1.127, 9.322], [1.811, 5.609, 9.62], [2.651, 1.291, 7.359], [3.695, 7.669, 13.532], [9.122, 9.397, 12.182], [3.235, 7.579, 12.003], [8.625, 1.405, 6.25], [6.642, 8.96, 12.853], [2.862, 2.906, 7.29], [1.826, 6.92, 8.643], [10.411, 3.842, 6.2], [1.757, 6.891, 11.995], [6.499, 3.457, 7.523], [7.624, 4.631, 7.567], [4.256, 3.054, 6.368], [7.015, 5.874, 6.744], [8.949, 10.359, 5.827], [4.27, 6.729, 11.067], [7.37, 8.236, 5.702], [9.31, 0.524, 12.03], [3.783, 0.12, 7.397], [2.359, 4.14, 10.05], [3.461, 9.398, 6.366], [7.88, 8.353, 11.984], [7.291, 8.768, 8.908], [8.755, 1.414, 7.893], [8.219, 6.878, 12.539], [8.613, 5.325, 12.757], [7.221, 4.016, 10.282], [7.901, 4.801, 14.196], [4.73, 5.202, 11.375], [2.096, 7.242, 5.497], [6.136, 8.044, 8.018], [7.091, 1.838, 5.764], [5.51, 5.159, 12.738], [9.135, 4.276, 7.113], [0.604, 6.722, 5.984], [6.324, 7.329, 6.554], [3.176, 3.6, 8.748], [0.582, 7.044, 14.31], [3.715, 0.539, 17.596], [7.248, 2.424, 9.917], [7.843, 4.937, 9.131], [9.776, 2.42, 5.618], [7.494, 8.162, 10.4], [1.614, 8.364, 9.358], [1.421, 3.504, 6.783], [3.222, 7.095, 7.82], [8.015, 4.31, 11.646], [3.409, 7.758, 6.341], [8.639, 8.682, 7.949], [6.075, 9.545, 14.283], [4.869, 7.239, 5.833], [3.195, 9.061, 11.319], [10.0, 7.893, 5.719], [8.78, 8.806, 6.3], [1.727, 0.416, 10.191], [7.026, 10.352, 9.156], [5.682, 4.476, 10.293], [1.089, 5.968, 13.161], [5.683, 8.382, 15.337], [2.222, 4.981, 13.753], [5.224, 0.85, 7.172], [3.758, 9.966, 8.858], [10.227, 5.222, 12.638], [3.393, 4.286, 11.28], [0.204, 5.249, 5.363], [0.657, 6.54, 7.601], [2.566, 9.572, 9.911], [5.748, 2.313, 6.651], [9.142, 0.794, 10.434], [6.582, 9.447, 19.523], [9.238, 9.043, 18.866], [8.267, 2.355, 23.305], [6.546, 2.364, 19.633], [3.964, 7.392, 15.458], [5.412, 4.173, 19.206], [5.294, 7.608, 19.118], [1.155, 7.334, 17.684], [2.921, 2.858, 15.871], [3.017, 5.86, 23.299], [10.412, 0.542, 19.09], [10.709, 2.358, 23.248], [1.295, 2.244, 19.57], [8.269, 5.854, 23.3], [3.01, 9.359, 23.302], [10.662, 7.61, 21.291], [9.413, 7.607, 22.878], [2.859, 1.564, 12.335], [6.826, 9.355, 21.778], [2.537, 5.839, 16.276], [9.414, 0.604, 22.88], [1.367, 5.902, 19.708], [7.94, 4.102, 21.488], [8.016, 2.64, 15.792], [1.228, 0.572, 17.565], [4.161, 0.606, 22.878], [5.413, 0.605, 21.293], [7.942, 0.602, 21.492], [0.366, 6.177, 15.999], [5.413, 7.604, 21.291], [4.161, 7.608, 22.875], [4.163, 4.107, 22.879], [2.477, 2.25, 17.719], [8.959, 0.595, 17.61], [3.982, 7.691, 17.588], [1.577, 5.86, 21.772], [7.598, 9.55, 17.736], [6.569, 5.926, 19.682], [6.827, 5.854, 21.777], [7.941, 7.606, 21.49], [5.413, 4.105, 21.295], [10.664, 0.606, 21.292], [1.265, 9.318, 19.577], [10.71, 5.859, 23.245], [10.458, 7.517, 19.288], [6.437, 0.712, 17.659], [4.053, 5.646, 18.948], [2.691, 7.61, 21.484], [2.692, 0.609, 21.486], [4.098, 2.626, 18.905], [6.826, 2.352, 21.778], [7.919, 2.346, 17.938], [1.574, 9.359, 21.772], [9.276, 2.274, 19.506], [5.094, 0.68, 19.132], [10.705, 9.359, 23.247], [1.578, 2.358, 21.774], [3.016, 2.359, 23.304], [7.173, -0.034, 15.078], [9.265, 5.88, 19.127], [6.86, 4.32, 17.786], [6.928, 7.552, 17.795], [5.452, 9.355, 23.245], [9.414, 4.103, 22.875], [5.458, 2.355, 23.252], [5.459, 5.859, 23.251], [8.262, 9.355, 23.31], [2.692, 4.108, 21.488], [4.815, 0.008, 13.851], [10.495, 4.007, 19.168], [10.664, 4.104, 21.289], [2.651, 9.332, 17.864], [7.417, 1.64, 14.47], [9.408, 3.7, 17.52], [2.438, 5.826, 18.165], [5.12, 1.465, 12.089], [3.086, 4.475, 15.186], [10.555, 4.438, 15.299], [6.012, 2.639, 13.957], [8.287, 1.318, 12.974], [4.773, 5.122, 15.238], [0.334, 1.053, 12.322], [4.079, 9.351, 19.416], [2.655, 0.505, 14.521], [8.89, 4.227, 15.786], [1.614, 4.197, 17.945], [7.782, 5.924, 18.041], [6.033, 4.404, 14.171], [1.322, 2.987, 10.584], [8.838, 6.001, 16.524], [2.716, 8.948, 15.852]]}, "run_times": ["melt and quench of 2 cells with the learned potential PET-MAD, 64 runs (163 atoms): 2,264 to 5,360 s each on 4 vCPUs (AMD EPYC, Intel Xeon).", "r²SCAN relaxation, 128 runs (163 atoms): 98 to 851 s each on 16 vCPUs (AMD EPYC, Intel Xeon).", "HSE06 single point, 4 runs (163 atoms): 408 to 839 s each on 16 vCPUs (AMD EPYC, Intel Xeon)."]}